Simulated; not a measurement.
{"property": "core-level binding energies and their shifts (XPS)", "surface": "bare amorphous InGaZnO₄", "species": "HBr (hydrogen bromide), after a reaction on the surface. It is split into Br (bonded to the surface's Zn) and H (bonded to the surface's O). Within the adsorbate 1 Br–H bond opened.", "structure_from": "r²SCAN+rVV10 in our DFT code relaxed it, after a search with a learned potential. That search was for the whole adsorbate and met this product on the way, so other products may lie lower, and the barrier to it wasn't calculated. In that functional it lies at -2.82 eV from the clean slab and the free adsorbate.", "series": ["Core levels of the products of the adsorption of the hydrides of Ge, As, Se and Br on bare amorphous InGaZnO₄, changing the element", "Core levels of the products of the adsorption of the hydrogen halides on bare amorphous InGaZnO₄, changing the halogen"], "slab": "The slab was cut from a glass that the learned potential PET-MAD-S 1.6 quenched from the melt, and that r²SCAN+rVV10 relaxed to zero stress. Its lower part is held, and carries three split water molecules. That potential placed the water, and annealed the slab, and r²SCAN+rVV10 then chose among several forms. Here its cell has 51 O, 12 Zn, 12 In, 12 Ga, 7 H and Br in all, on 1.16 nm², which makes 0.86 of the added species per nm². This is one patch of 1.2 nm² of one glass, whose sites differ from each other and from other patches'.", "definition": "A binding energy is the energy that takes one electron out of that atom's core shell, with the other electrons relaxed and the nuclei held, as in the main line of an X-ray photoelectron spectrum (XPS). It counts from the clean face's vacuum level, with the substrate's own lines held where they are on the clean face, as spectra are aligned in practice. A measured spectrum counts from the sample's Fermi level, and so lies several eV lower, so it's the distances between the lines here, the substrate's included, that compare with one. A shift is this line less the other, so that a positive one is a higher binding energy. Its initial-state part is the change in the depth of the shell's Kohn–Sham level without a hole, and its final-state part is the rest, which is negative where the hole is better screened. Satellites, multiplets and vibrations are left out.", "method": "Plane-wave PAW DFT in VASP 6.6.1, in r²SCAN, HSE06 and PBEsol, all on that one structure, with a cutoff of 450 eV, real-space projectors, Gaussian smearing of 0.05 eV, the Γ point, and the Coulomb kernel cut off across the vacuum. The PAW files are O, Zn, In_d, Ga_d, H and Br_GW. Each energy is the difference of two self-consistent total energies, with and without the hole (ΔSCF). The hole is spherical and has no spin, and the rest of the core is frozen. The runs have no spin. The electron leaves the slab. Our own classical correction turns the thin slab, with a hole in every cell, into a thick solid with one hole. It treats the hole as a charge in a layered dielectric (after Komsa and Pasquarello, Phys. Rev. Lett. 110, 095505, 2013), whose permittivity is the slab's own answer to a field in r²SCAN. With a hole the bands' fillings are held, with few or no empty bands, so VASP's warnings of too few bands and of their order are expected. The energy is minimised until a step gains under 3 meV, or for at most 16 steps (twice, if those still gain over 30), in PBEsol from the ground state's orbitals, and then in each other functional from the last one's. That aims at the state which grows out of the ground state, though where the hole pulls an empty level down, electrons can drift into it. Charges are Bader's, from critic2, and count the hole's own. They're only a rough guide to a shift, since a hole makes its atom's basin swell, and the border between two atoms of one element moves easily. So a species' gain of Bader electrons overstates what the hole draws from the slab, most of all where its atom is bonded to the surface. A bond here is a distance within about 0.4 Å of the sum of two covalent radii.", "scale": "The calculation gives only differences, so each functional is made to match one measured line of each element, which no shift depends on: Br 3d5/2 at 77.36 eV in HBr gas (as given by Beach, 1985); Zn 2p3/2 at 1021.8 eV from the Fermi level in zinc (as given by the X-Ray Data Booklet), with HSE06 made to match r²SCAN on ZnMe2 gas instead; O 1s at 539.9 eV in H2O gas (as given by Ozaki et al., 2016); Ga 2p3/2 at 1116.4 eV from the Fermi level in gallium (as given by the X-Ray Data Booklet), with HSE06 made to match r²SCAN on GaMe3 gas instead; In 3d5/2 at 443.9 eV from the Fermi level in indium (as given by the X-Ray Data Booklet), with HSE06 made to match r²SCAN on InMe3 gas instead. ", "known_errors": "Our lab check was on OH, water and small molecules on oxides, half of them on TiO₂. r²SCAN missed 14 measured shifts between two lines of one element in one sample by 0.30 eV on average, or 11% of their mean size (HSE06 by 0.31 eV and PBEsol by 0.29 eV), and by 1.1 at most, and had the right sign in 14 of the 14 of 0.2 eV or more. It missed 4 distances between lines of unlike elements by 0.34 eV on average, or 0.16% (HSE06 by 0.26 eV and PBEsol by 0.53 eV), and by 0.5 at most. That met our own marks. It had no case like this one, with such a species on this sort of substrate, so these values' errors may be larger. The scale of Zn, Ga and In is set in a metallic crystal, and carries over to other materials less well. On such scales r²SCAN's binding energies of gases were off from measurements by -0.1 to +0.1 eV for Sn, -1.2 to -0.3 eV for Ti, -1.1 to -0.3 eV for Cr, +0.3 to +0.4 eV for Fe and +0.2 to +0.9 eV for Co (at most 0.3%), and no other element was tested. A distance between such a line and another element's has that error too, and shifts between like compounds should be surer. On the molecules by which we chose the PAW files, r²SCAN's shifts differed on average from those of all-electron PySCF, whose whole core relaxes, by 0.08 eV for Br (3%; 4 molecules; 0.01 eV in the final-state part alone), 0.14 eV for Zn (6%; 3 molecules; 0.29 eV in the final-state part alone), 0.03 eV for O (2%; 8 molecules; 0.05 eV in the final-state part alone), 0.04 eV for Ga (2%; 4 molecules; 0.29 eV in the final-state part alone) and 0.04 eV for In (2%; 3 molecules; 0.08 eV in the final-state part alone). In tests on a few insulators and semiconductors, a line moved by 0.03 eV on average and 0.16 at most with the holes twice as far apart, at the same coverage (21 holes, in PBEsol); by 0.03 eV on average and 0.10 at most with a thicker slab (9 holes, in PBEsol); by 0.01 eV on average and 0.08 at most with a finer k-mesh (15 holes, in PBEsol); by 0.03 eV on average and 0.13 at most with a cutoff of 600 eV and exact projectors (9 holes, in r²SCAN). Between our thin slabs of one compound, the distance of the substrate's own lines from each other varies by up to about 0.4 eV (0.7 in SrTiO₃). No shift of a surface species from a free molecule was checked against measurements, and such a one also has the error of the face's vacuum level. The lines are for this coverage, and include the field of the species in the other cells. In three PBEsol tests outside metals, a quarter of the coverage moved a line by 0.14 to 0.37 eV, or 14 to 27% of the species' change to the vacuum level. A line also depends on its structure: bonds 0.02 Å shorter moved one molecule's Hf 4f by 0.22 eV.", "substrate": {"about": "Its own lines are of a hole on one atom near the clean slab's middle, which is only 5 Å under its outermost atoms, moved by their initial-state shifts to the mean of that element's atoms there.", "binding_energy_eV": {"In 3d5/2": {"r²SCAN": 450.38, "HSE06": 450.5, "PBEsol": 450.19}, "Ga 2p3/2": {"r²SCAN": 1123.01, "HSE06": 1123.15, "PBEsol": 1122.76}, "Zn 2p3/2": {"r²SCAN": 1027.16, "HSE06": 1027.3, "PBEsol": 1027.0}, "O 1s": {"r²SCAN": 536.04, "HSE06": 536.05, "PBEsol": 536.09}}, "standard_deviation_of_those_atoms'_levels_in_r²SCAN_eV": {"In": 0.25, "Ga": 0.2, "Zn": 0.23, "O": 0.27}, "electronic_permittivity_in_the_slab's_middle_in_r²SCAN": 4.2, "change_of_the_vacuum_level_from_the_clean_face's_in_r²SCAN_eV": -0.12}, "lines": [{"line": "Br 3d5/2", "atom": "Br1", "which_is": "Br, bonded to 2 Zn of the surface", "atoms_like_it_with_itself": 1, "bond_lengths_ang": {"surface Zn": [2.44, 2.53]}, "height_over_the_clean_face's_outermost_heavy_atom_ang": 0.5, "binding_energy_eV": {"r²SCAN": 74.93, "HSE06": 74.96, "PBEsol": 74.92}, "shifts": [{"from": "free HBr's Br bonded to H", "eV": {"r²SCAN": -2.43, "HSE06": -2.4, "PBEsol": -2.44}, "initial-state_part_in_r²SCAN_eV": -0.05, "final-state_part_in_r²SCAN_eV": -2.38}], "in_r²SCAN": {"bader_charge_without_and_with_the_hole_e": [-0.55, 0.12], "species'_gain_of_bader_electrons_with_the_hole": 0.33, "correction_for_the_hole's_images_already_included_eV": 2.78}}, {"line": "Zn 2p3/2", "atom": "Zn2", "which_is": "surface Zn bonded to 3 O, and to Br of the species", "atoms_like_it_with_itself": 2, "bond_lengths_ang": {"O": [1.95, 1.97, 2.05], "species Br": [2.44]}, "height_over_the_clean_face's_outermost_heavy_atom_ang": -1.5, "binding_energy_eV": {"r²SCAN": 1027.48, "HSE06": 1027.6, "PBEsol": 1027.34}, "shifts": [{"from": "the substrate's own line", "eV": {"r²SCAN": 0.32, "HSE06": 0.31, "PBEsol": 0.34}, "initial-state_part_in_r²SCAN_eV": 0.23, "final-state_part_in_r²SCAN_eV": 0.09}], "in_r²SCAN": {"bader_charge_without_and_with_the_hole_e": [1.24, 1.8], "correction_for_the_hole's_images_already_included_eV": 2.58}}, {"line": "O 1s", "atom": "O3", "which_is": "surface O bonded to H, Ga and In", "atoms_like_it_with_itself": 1, "bond_lengths_ang": {"H": [0.98], "Ga": [1.9], "In": [2.13]}, "hydrogen_bonds": ["donated to O, 2.00 Å from the H"], "height_over_the_clean_face's_outermost_heavy_atom_ang": -0.3, "binding_energy_eV": {"r²SCAN": 538.31, "HSE06": 538.38, "PBEsol": 538.23}, "shifts": [{"from": "the substrate's own line", "eV": {"r²SCAN": 2.27, "HSE06": 2.34, "PBEsol": 2.15}, "initial-state_part_in_r²SCAN_eV": 1.36, "final-state_part_in_r²SCAN_eV": 0.91}], "in_r²SCAN": {"bader_charge_without_and_with_the_hole_e": [-1.25, -0.81], "correction_for_the_hole's_images_already_included_eV": 2.64}}], "agreement_of_the_functionals": {"shifts_whose_sign_they_agree_on": 3, "shifts_whose_sign_they_disagree_on": 0, "their_mean_span": "0.09 eV, or 5% of the shifts' mean size"}, "clean_face's_top_atoms'_binding_energies_in_r²SCAN_eV": ["Zn bonded to 3 O, 3.0 Å deep: 1027.48", "Zn bonded to 3 O, 1.9 Å deep: 1028.13", "O bonded to Ga and In, 0.0 Å deep: 535.19", "O bonded to 2 Ga and Zn, 3.1 Å deep: 536.43", "O bonded to Zn and 2 Ga, 0.9 Å deep: 537.14", "O bonded to Ga, Zn and In, 2.0 Å deep: 536.06", "O bonded to Ga, Zn and In, 2.1 Å deep: 536.50", "O bonded to 3 Ga, 2.8 Å deep: 535.98", "O bonded to 3 Ga, 1.5 Å deep: 537.15", "O bonded to 2 Ga, 0.4 Å deep: 535.70"], "structure": {"about": "In Å, with z along the outward normal. The atoms with lines are numbered, and the rest of the species and the slab's nearest atoms follow.", "cell_ang": [[10.829, 0.0, 0.0], [0.318, 10.751, 0.0], [0.0, 0.0, 22.0]], "atoms": ["Br1 0.00 0.00 0.00", "Zn2 -1.08 0.82 -2.02", "O3 0.93 4.34 -0.76", "H 0.26 3.65 -0.95", "Ga 0.53 5.80 -1.91", "O -0.78 2.71 -2.38", "O -2.95 0.59 -2.61", "O 0.17 -0.44 -3.05", "In 2.65 3.69 -1.83", "Zn 1.00 -1.68 -1.60", "O 1.91 5.39 -3.05", "O -1.34 5.66 -2.09", "Ga -3.44 -1.15 -2.32", "O 1.94 2.12 -2.85", "In 0.40 2.64 -4.24", "Ga -0.31 -0.84 -4.76", "O 0.27 7.50 -1.34", "Zn 2.16 0.25 -2.90", "O -0.26 0.96 -5.35", "Ga -1.94 4.08 -2.85", "O -2.15 -2.25 -3.29", "In -3.81 1.81 -4.14"]}, "run_times": ["the ground state of a slab in VASP, in PBEsol and then r²SCAN and then HSE06, with its answer to a field (95 atoms): 2,109 s on 16 vCPUs (AMD EPYC).", "a core hole of a slab in VASP, in PBEsol and then r²SCAN and then HSE06, 3 runs (95 atoms): 950 to 1,652 s each on 16 vCPUs (AMD EPYC, Intel Xeon)."]}